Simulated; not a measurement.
{"material": "amorphous SiO₂/largely crystalline HfO₂ with an oxide layer of 75% Be and 25% Ta", "family": "dipole layers between amorphous silica and largely crystalline hafnia", "design": {"dopant": "Be", "codopant": "Ta", "share": 25}, "added_cations_1e14_per_cm2": {"Be": 5.44, "Ta": 1.81}, "method": "Learned potentials made this structure. NEP89 quenched the two films, and PET-MAD relaxed them, and then, with every mass set to 25 u, melted the middle of the stack at 5000 K, held it at 3200 K for 4.5 ps, cooled it to 1400 K in 9 ps and then to 100 K, and relaxed it. r²SCAN at 500 eV (PAW, Γ point, dipole correction) then relaxed it for up to 12 steps, towards 0.12 eV/Å. Atoms tagged 0 stayed where the potentials put them, and those tagged 2 moved as one body. The undoped stacks' and crystalline oxides' values were calculated beforehand in the DFT code, with the same PAW files. A threshold shift is the vacuum step of a blank, which is the same stack with a layer of HfO₂, less this stack's.", "check_against_measurements": "This method missed its check: for six elements, differences between mean shifts were 0.32 V off, where 0.25 was allowed and predicting no change gives 0.44. That supports a large change's direction, and not its size. The other quantities are unchecked. No measured shift was compared for Be.", "limits": "There is no silicon channel, gate metal or fixed charge, and the layer was put at the interface by hand. The potentials have no explicit long-range electrostatics. PET-MAD's energies favour large dipoles more than r²SCAN's do, so it probably exaggerates differences between layers. The slab's free faces can set its gap. The melt's height is fixed by an assumed volume for each oxide, which the added thickness mostly repeats.", "note": "This is one small glass. Its step scatters from glass to glass by 0.6 to 1.2 V, depending on the layer, so only the mean of many is a prediction. A state's shares are as the DFT code divides it among the atoms, and another division would give other shares.", "zero_of_the_shifts": "The blank only adds HfO₂ to HfO₂, which should shift nothing, yet its vacuum step lies 0.26 ± 0.05 V from that of the stack with no layer, for an unknown cause. So the zero of these shifts is unsure by about that much, and those from the blank were mostly more negative than the measured ones.", "threshold_shift_of_all_cells_V": {"mean": 0.172, "standard_error": 0.075, "cells": 128, "mean_from_the_stack_with_no_layer": 0.437}, "r2SCAN": {"vacuum_step_hafnia_less_silica_eV": -1.49, "slab_gap_eV": 3.98, "highest_filled_state_shares": {"O": 0.93, "Si": 0.0, "Hf": 0.05, "Be": 0.02, "Ta": 0.0}, "lowest_empty_state_shares": {"O": 0.4, "Si": 0.0, "Hf": 0.42, "Be": 0.01, "Ta": 0.17}, "threshold_shift_V": 0.474, "largest_force_left_eV_per_angstrom": 0.077, "dopants": {"Be": {"effective_coordination_number": 3.51, "oxygen_bond_angstrom": 1.628, "share_of_its_oxygens_on_Si": 0.32, "share_of_its_oxygens_on_Hf": 0.74}, "Ta": {"effective_coordination_number": 4.37, "oxygen_bond_angstrom": 1.892, "share_of_its_oxygens_on_Si": 0.11, "share_of_its_oxygens_on_Hf": 0.67}}, "Si_O_Si_bridges": 44, "oxygens_on_one_Si": 8, "O_O_bonds": 0}, "structure_from_the_learned_potentials": {"cell_angstrom": [10.5, 10.5, 28.0], "elements": "O Si O O O Si Si Si Si O O Si O O O O Si O O O O O O Si O Si O O O O O Si O O O O Si O O Si O O Si O Si Si O O O Si Si Si Si O Si Si O Si O O O Si Si O O O O O O O O O O Hf O O O Hf Hf Hf O O O Hf O O O O Hf Hf Hf Hf O Hf Hf O O O O O Hf Hf O O O Hf Hf Hf O O O O O O O Hf O O O O O O O Hf O O Hf Hf Hf O O Hf O O O O Hf O O O O O O Hf O O O Be Ta O Be O Ta O O Be O Be O Be Be O O", "tags": "1001110111111100000110001101011101111010101110000101000111010000011100012222111221212111111121221122212122212222111211122112121221112211221122121111111111111111111", "positions_angstrom": [[3.294, 10.37, 9.85], [4.524, 10.298, 5.784], [1.972, 4.996, 6.33], [1.469, 0.941, 11.106], [1.501, 4.703, 10.734], [4.512, 10.337, 13.165], [3.104, 3.962, 6.901], [9.574, 7.764, 12.037], [5.998, 9.25, 10.893], [1.08, 9.095, 9.597], [0.057, 7.683, 13.338], [1.938, 9.936, 10.657], [1.816, 3.0, 12.627], [7.534, 3.03, 10.432], [4.598, 0.019, 7.422], [3.506, 0.895, 5.121], [0.924, 6.164, 6.796], [7.426, 4.479, 6.178], [9.435, 8.549, 8.494], [9.719, 3.791, 11.698], [6.854, 0.073, 11.167], [1.912, 10.171, 6.726], [0.801, 6.593, 8.365], [9.848, 1.529, 6.129], [4.809, 9.248, 11.992], [7.067, 6.601, 11.58], [3.828, 8.836, 5.56], [8.79, 4.762, 16.253], [4.62, 3.964, 6.233], [4.54, 4.324, 13.131], [3.981, 5.42, 10.775], [0.157, 7.807, 9.255], [3.237, 8.404, 8.079], [8.773, 1.451, 12.143], [5.711, 6.487, 12.397], [3.156, 6.631, 13.055], [2.64, 1.933, 11.65], [7.57, 10.186, 7.378], [7.358, 3.579, 13.044], [2.565, 8.672, 6.604], [9.221, 9.337, 11.839], [9.697, 3.078, 6.535], [8.275, 2.996, 11.904], [7.057, 8.06, 10.917], [4.295, 5.722, 12.359], [2.15, 1.126, 6.004], [9.974, 0.565, 7.442], [9.91, 5.659, 6.412], [6.497, 2.114, 6.765], [3.0, 4.396, 10.003], [7.138, 0.727, 6.194], [8.471, 0.155, 11.24], [8.919, 4.444, 6.883], [8.658, 4.427, 8.502], [4.135, 9.626, 8.707], [7.343, 4.285, 9.433], [5.46, 9.095, 9.395], [0.72, 4.162, 12.076], [6.092, 4.233, 8.38], [3.715, 1.144, 12.579], [2.488, 2.455, 6.9], [8.942, 10.105, 8.26], [6.124, 3.7, 6.836], [1.508, 7.546, 6.122], [8.492, 1.073, 5.349], [7.187, 5.561, 10.384], [8.915, 0.312, 9.702], [10.205, 7.161, 10.673], [3.309, 4.565, 8.366], [6.03, 0.002, 5.248], [0.724, 1.404, 5.272], [3.276, 2.839, 10.46], [3.68, 2.705, 21.061], [5.43, 3.821, 21.342], [0.183, 5.232, 20.86], [5.423, 5.192, 22.811], [4.624, 5.738, 17.533], [6.919, 10.428, 18.801], [8.705, 2.838, 17.407], [7.182, 1.238, 22.452], [7.18, 10.482, 20.87], [5.31, 0.197, 16.224], [1.928, 10.442, 22.824], [4.048, 7.492, 18.383], [7.177, 7.956, 21.053], [2.748, 0.396, 16.704], [9.826, 6.886, 18.525], [7.599, 1.768, 15.843], [6.787, 5.403, 16.625], [3.263, 0.726, 18.862], [10.428, 5.812, 15.306], [5.429, 2.2, 16.835], [3.668, 5.232, 20.86], [0.259, 5.239, 18.786], [8.933, 3.82, 21.345], [8.926, 5.195, 22.812], [3.522, 8.519, 16.831], [6.356, 5.412, 14.813], [8.935, 10.443, 22.822], [5.43, 10.443, 22.825], [5.427, 9.073, 21.352], [2.869, 4.588, 17.314], [3.677, 10.481, 20.868], [5.338, 8.954, 19.198], [0.182, 2.705, 21.063], [3.673, 6.483, 22.446], [1.93, 3.823, 21.349], [0.254, 10.46, 18.788], [0.181, 10.483, 20.864], [0.176, 7.957, 21.056], [5.434, 2.385, 22.871], [1.922, 7.636, 22.875], [3.702, 2.79, 17.6], [0.748, 9.678, 14.636], [8.134, 1.454, 18.652], [3.681, 1.236, 22.452], [2.792, 4.088, 15.243], [5.295, 3.1, 15.088], [1.541, 1.508, 19.03], [1.932, 2.385, 22.879], [5.428, 7.633, 22.874], [7.14, 7.125, 17.467], [1.531, 7.131, 15.524], [7.175, 6.486, 22.441], [5.965, 0.217, 13.754], [7.172, 5.231, 20.856], [2.118, 8.156, 13.746], [8.928, 9.073, 21.348], [0.182, 1.234, 22.452], [2.098, 9.505, 19.237], [2.176, 6.765, 18.133], [8.836, 8.11, 17.43], [7.184, 2.706, 21.058], [8.923, 7.635, 22.873], [0.528, 9.164, 17.218], [5.33, 1.174, 18.751], [1.926, 9.073, 21.349], [3.675, 7.956, 21.062], [0.815, 4.798, 16.818], [7.543, 9.722, 16.969], [1.926, 5.193, 22.822], [8.931, 2.386, 22.879], [8.913, 9.397, 19.175], [0.176, 6.487, 22.445], [8.612, 9.722, 14.514], [10.211, 1.208, 17.079], [1.992, 4.238, 19.136], [6.21, 4.097, 13.948], [7.163, 0.08, 15.242], [0.63, 4.756, 13.65], [1.662, 3.444, 14.335], [8.406, 6.715, 12.5], [1.047, 0.563, 15.867], [9.301, 3.895, 19.02], [6.748, 3.568, 17.569], [3.915, 9.87, 16.025], [9.406, 7.528, 15.582], [4.102, 3.85, 14.511], [1.1, 2.104, 14.913], [1.774, 7.894, 16.949], [9.856, 8.738, 14.56], [2.087, 9.077, 11.993], [3.622, 9.6, 14.36]]}, "structure_after_r2SCAN": {"cell_angstrom": [10.5, 10.5, 28.0], "elements": "O Si O O O Si Si Si Si O O Si O O O O Si O O O O O O Si O Si O O O O O Si O O O O Si O O Si O O Si O Si Si O O O Si Si Si Si O Si Si O Si O O O Si Si O O O O O O O O O O Hf O O O Hf Hf Hf O O O Hf O O O O Hf Hf Hf Hf O Hf Hf O O O O O Hf Hf O O O Hf Hf Hf O O O O O O O Hf O O O O O O O Hf O O Hf Hf Hf O O Hf O O O O Hf O O O O O O Hf O O O Be Ta O Be O Ta O O Be O Be O Be Be O O", "tags": "1001110111111100000110001101011101111010101110000101000111010000011100012222111221212111111121221122212122212222111211122112121221112211221122121111111111111111111", "positions_angstrom": [[3.306, 10.379, 9.843], [4.524, 10.298, 5.784], [1.972, 4.996, 6.33], [1.511, 0.915, 11.139], [1.581, 4.692, 10.72], [4.627, 10.308, 13.112], [3.104, 3.962, 6.901], [9.638, 7.752, 12.019], [6.067, 9.221, 10.83], [1.082, 9.105, 9.583], [0.153, 7.638, 13.292], [1.958, 9.919, 10.646], [1.933, 2.986, 12.596], [7.582, 2.994, 10.412], [4.598, 0.019, 7.422], [3.506, 0.895, 5.121], [0.924, 6.164, 6.796], [7.426, 4.479, 6.178], [9.435, 8.549, 8.494], [9.826, 3.726, 11.64], [6.91, 0.047, 11.119], [1.912, 10.171, 6.726], [0.801, 6.593, 8.365], [9.848, 1.529, 6.129], [4.892, 9.214, 11.943], [7.128, 6.61, 11.549], [3.828, 8.836, 5.56], [8.949, 4.714, 16.194], [4.62, 3.964, 6.233], [4.729, 4.319, 13.087], [4.073, 5.369, 10.747], [0.164, 7.812, 9.246], [3.237, 8.404, 8.079], [8.827, 1.423, 12.134], [5.762, 6.547, 12.357], [3.223, 6.559, 13.011], [2.722, 1.894, 11.62], [7.57, 10.186, 7.378], [7.501, 3.599, 13.019], [2.565, 8.672, 6.604], [9.29, 9.322, 11.809], [9.697, 3.078, 6.535], [8.366, 2.973, 11.865], [7.13, 8.034, 10.814], [4.394, 5.701, 12.316], [2.15, 1.126, 6.004], [9.974, 0.565, 7.442], [9.91, 5.659, 6.412], [6.497, 2.114, 6.765], [3.062, 4.367, 9.992], [7.138, 0.727, 6.194], [8.524, 0.135, 11.225], [8.919, 4.444, 6.883], [8.658, 4.427, 8.502], [4.135, 9.626, 8.707], [7.35, 4.259, 9.432], [5.47, 9.078, 9.358], [0.808, 4.127, 12.05], [6.092, 4.233, 8.38], [3.814, 1.115, 12.538], [2.488, 2.455, 6.9], [8.942, 10.105, 8.26], [6.124, 3.7, 6.836], [1.508, 7.546, 6.122], [8.492, 1.073, 5.349], [7.218, 5.514, 10.408], [8.966, 0.321, 9.694], [10.246, 7.137, 10.655], [3.309, 4.565, 8.366], [6.03, 0.002, 5.248], [0.724, 1.404, 5.272], [3.334, 2.799, 10.418], [3.917, 2.626, 20.989], [5.667, 3.743, 21.27], [0.42, 5.153, 20.788], [5.661, 5.114, 22.739], [4.806, 5.673, 17.435], [7.133, 10.384, 18.745], [8.905, 2.802, 17.342], [7.42, 1.16, 22.38], [7.418, 10.403, 20.798], [5.452, 0.149, 16.156], [2.166, 10.364, 22.752], [4.239, 7.443, 18.294], [7.415, 7.877, 20.981], [2.919, 0.347, 16.609], [10.047, 6.83, 18.422], [7.772, 1.691, 15.781], [6.915, 5.343, 16.56], [3.51, 0.592, 18.781], [10.56, 5.757, 15.279], [5.624, 2.158, 16.771], [3.906, 5.154, 20.788], [0.478, 5.188, 18.727], [9.171, 3.742, 21.273], [9.164, 5.116, 22.74], [3.712, 8.471, 16.753], [6.547, 5.471, 14.738], [9.173, 10.364, 22.75], [5.668, 10.364, 22.753], [5.665, 8.994, 21.28], [3.052, 4.521, 17.232], [3.914, 10.402, 20.796], [5.532, 8.907, 19.121], [0.42, 2.627, 20.991], [3.911, 6.405, 22.374], [2.168, 3.744, 21.277], [0.485, 10.383, 18.718], [0.419, 10.404, 20.792], [0.414, 7.878, 20.984], [5.671, 2.307, 22.8], [2.16, 7.557, 22.803], [3.902, 2.737, 17.508], [0.863, 9.635, 14.556], [8.331, 1.404, 18.567], [3.919, 1.157, 22.38], [2.944, 4.042, 15.151], [5.478, 3.151, 15.074], [1.81, 1.399, 18.98], [2.17, 2.306, 22.807], [5.665, 7.554, 22.802], [7.308, 7.034, 17.454], [1.674, 7.084, 15.472], [7.412, 6.407, 22.369], [6.079, 0.197, 13.698], [7.41, 5.153, 20.784], [2.225, 8.108, 13.695], [9.166, 8.995, 21.276], [0.42, 1.156, 22.38], [2.334, 9.389, 19.161], [2.376, 6.696, 18.045], [8.978, 8.034, 17.384], [7.422, 2.628, 20.986], [9.161, 7.557, 22.801], [0.763, 9.134, 17.134], [5.552, 1.126, 18.68], [2.163, 8.995, 21.277], [3.913, 7.878, 20.99], [0.985, 4.72, 16.764], [7.696, 9.653, 16.906], [2.164, 5.115, 22.75], [9.169, 2.307, 22.807], [9.134, 9.336, 19.098], [0.414, 6.409, 22.374], [8.73, 9.648, 14.44], [10.42, 1.158, 17.05], [2.212, 4.178, 19.062], [6.359, 4.153, 13.891], [7.297, 0.014, 15.183], [0.721, 4.718, 13.615], [1.802, 3.391, 14.281], [8.449, 6.739, 12.485], [1.209, 0.498, 15.798], [9.525, 3.829, 18.955], [6.949, 3.505, 17.515], [4.066, 9.828, 15.942], [9.554, 7.489, 15.544], [4.266, 3.827, 14.451], [1.248, 2.059, 14.866], [1.965, 7.845, 16.88], [9.984, 8.686, 14.512], [2.161, 9.022, 11.945], [3.734, 9.558, 14.295]]}, "run_times": ["melt and quench of 2 cells with the learned potential PET-MAD, 64 runs (163 atoms): 3,108 to 7,064 s each on 4 vCPUs (AMD EPYC).", "r²SCAN relaxation, 128 runs (163 atoms): 104 to 1,560 s each on 16 vCPUs (AMD EPYC, Intel Xeon).", "HSE06 single point, 4 runs (163 atoms): 369 to 661 s each on 16 vCPUs (AMD EPYC, Intel Xeon)."]}